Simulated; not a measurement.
{"property": "segregation of a dopant, solute or vacancy to a planar fault", "host": "Au", "host_structure": "fcc", "fault": "coherent twin boundary on (1 1 1)", "guest": "Nb on a site of Au", "series": ["Guests on sites of Au at the coherent twin boundary on (1 1 1) in fcc Au"], "definition": "A segregation energy is that of the cell with the guest at a site, less that with it at the reference, 7.2 Å from the fault's middle. A negative one means that the fault binds the guest.", "method": "r²SCAN, with plane waves and PAW, in a fixed periodic cell of 168 sites, in which the faults lie 17 Å apart and the guest 10.1 Å from its images. The learned potential PET-MAD, which knows no charge, relaxed 12 starts, with the guest or its neighbours pushed off each site. r²SCAN relaxed every atom, from each ideal site, keeping each start's symmetry. The plane waves faded out smoothly about a cutoff of 420 eV, with Gaussian smearing of 0.2 eV, and energies are taken to zero width. It was relaxed on 4×4×1 k-points, and its energy is on 6×6×2. The DFT code's search for lower electronic states ran on each final structure, on the coarser mesh, and included magnetic ones. PBEsol and RPBE repeated the main sites as single points on r²SCAN's structures, at 330 and 330 eV. The structures were scaled by 0.990 for PBEsol and 1.018 for RPBE, which brings the pure host to that functional's own volume. There is no spin–orbit coupling, and no vibration or temperature. Neighbours are listed out to 3.56 Å, or to 1.22 times the nearest one's distance if that is more.", "known_errors": "No segregation energy has been checked directly. The changes that they imply in an intrinsic fault's energy missed their check against four measured alloys of Cu and Ag, with 5 to 10% of solute: all fell, as measured, but the median error was 75% (8 mJ/m²), and the three of Cu fell too far. Wider or longer cells, or denser k-meshes, moved the energies of ten substitutional solutes in nonmagnetic elemental metals by 0.005 eV (5%) on average, and at most by 0.02. Larger cells weren't tried in compounds. A search with three times the starts and no symmetry changed one of 13 cases drawn at random, none of them an interstitial, by over 0.01 eV. That was Ni in TiN, by 0.06, which can leave its site in several directions. A metal's expansion is an estimate, corrected by the finer mesh's stress and a guessed stiffness, and can differ by 0.05 Å from its relaxed structure's.", "segregation_energy_on_the_site_nearest_the_fault's_middle_eV": {"r2SCAN": 0.083, "PBEsol": 0.079, "RPBE": 0.069}, "agreement": "The methods agree on the sign. They span 0.014, or 18% of their mean size.", "lowest_site_near_the_fault": {"height_ang": -2.39, "segregation_energy_eV": {"r2SCAN": 0.023, "PBEsol": 0.03, "RPBE": 0.02}}, "sites": [{"height_ang": 0.0, "segregation_energy_eV": {"r2SCAN": 0.083, "PBEsol": 0.079, "RPBE": 0.069}, "r2SCAN": {"without_the_guest": {"stacking": "hexagonal", "neighbours_ang": "6 Au at 2.916, 6 Au at 2.927", "bader_charge_e": 0.0}, "neighbours_ang": "6 Au at 2.881, 6 Au at 2.889", "move_off_the_site_ang": 0.0, "bader_charge_e": 1.57, "segregation_on_the_coarser_mesh_eV": 0.028}}, {"height_ang": -2.39, "segregation_energy_eV": {"r2SCAN": 0.023, "PBEsol": 0.03, "RPBE": 0.02}, "r2SCAN": {"without_the_guest": {"stacking": "cubic", "neighbours_ang": "9 Au at 2.916, 3 Au at 2.927", "bader_charge_e": 0.0}, "neighbours_ang": "9 Au at 2.880, 3 Au at 2.886", "move_off_the_site_ang": 0.0, "bader_charge_e": 1.57, "segregation_on_the_coarser_mesh_eV": 0.002}}, {"height_ang": -4.78, "segregation_energy_eV": {"r2SCAN": 0.005}, "r2SCAN": {"without_the_guest": {"stacking": "cubic", "neighbours_ang": "12 Au at 2.917", "bader_charge_e": 0.0}, "neighbours_ang": "12 Au at 2.880", "move_off_the_site_ang": 0.0, "bader_charge_e": 1.57, "segregation_on_the_coarser_mesh_eV": 0.005}}, {"height_ang": -7.16, "role": "the reference", "stands_at_eV": 0.0, "r2SCAN": {"without_the_guest": {"stacking": "cubic", "neighbours_ang": "12 Au at 2.917", "bader_charge_e": 0.0}, "neighbours_ang": "12 Au at 2.880", "move_off_the_site_ang": 0.0, "bader_charge_e": 1.56}}], "change_in_the_fault's_energy_for_each_percent_of_those_sites_mJ_per_m2": {"about": "It's an estimate for dilute guests spread at random, with no segregation. One part sums the energies on the 3 atomic planes of Au nearest the fault, and is uncertain by about 0.3, from the reference alone. The other is from the clean fault's energies in the DFT code under biaxial strains of ±2%, as each per cent changes the lattice by +0.006%, taken as alike along all axes.", "r2SCAN": 2.8, "its_parts": {"from_the_sites": 2.8, "from_the_lattice": 0.0}}, "relaxation_volume_at_the_reference_from_the_cell's_pressure_r2SCAN_ang3": 0.3, "clean_fault_r2SCAN": {"energy_mJ_per_m2": 15.0, "expansion_along_the_normal_ang": 0.02, "volume_for_each_site_ang3": 17.57}, "perfect_crystal_r2SCAN": {"space_group": "Fm-3m (225)", "unstrained_cell_to_which_the_indices_refer": {"a_ang": 4.124, "b_ang": 4.124, "c_ang": 4.124, "alpha": 90.0, "beta": 90.0, "gamma": 90.0}, "bulk_modulus_at_fixed_shape_and_sites_GPa": 154}, "structures_r2SCAN": {"about": "The atoms are those nearest the guest, in Å from it, with z along the fault's normal.", "cell_ang": [[8.749, -5.051, 0.0], [0.0, 10.103, 0.0], [0.0, 0.0, 33.4]], "at_a_height_of_0.0_ang": ["Nb 0.000 0.000 0.000", "Au 1.435 2.498 0.000", "Au 2.881 -0.006 0.000", "Au -1.446 -2.491 0.000", "Au 1.446 -2.491 0.000", "Au -2.881 -0.006 0.000", "Au -1.435 2.498 0.000", "Au 1.438 0.830 -2.364", "Au 1.438 0.830 2.364", "Au 0.000 -1.660 -2.364", "Au 0.000 -1.660 2.364", "Au -1.438 0.830 -2.364", "Au -1.438 0.830 2.364", "Au -2.937 -1.695 -2.405", "Au -2.937 -1.695 2.405", "Au 2.937 -1.695 -2.405", "Au 2.937 -1.695 2.405", "Au 0.000 3.391 -2.405", "Au 0.000 3.391 2.405", "Au 4.369 2.522 0.000", "Au 0.000 -5.045 0.000", "Au -4.369 2.522 0.000", "Au 2.912 3.366 -2.393", "Au 2.912 3.366 2.393", "Au 4.371 0.839 -2.393", "Au 4.371 0.839 2.393", "Au -1.459 -4.205 -2.393", "Au -1.459 -4.205 2.393", "Au 1.459 -4.205 -2.393", "Au 1.459 -4.205 2.393"], "at_the_reference": ["Nb 0.000 0.000 0.000", "Au 1.440 0.832 -2.351", "Au -1.440 -0.832 2.351", "Au 1.440 -0.832 2.351", "Au 0.000 -1.663 -2.351", "Au 0.000 1.663 2.351", "Au -1.440 0.832 -2.351", "Au 1.440 2.495 0.000", "Au 2.881 0.000 0.000", "Au -1.440 -2.495 0.000", "Au 1.440 -2.495 0.000", "Au -2.881 0.000 0.000", "Au -1.440 2.495 0.000", "Au 2.942 1.699 2.400", "Au -2.942 -1.699 -2.400", "Au 0.000 -3.398 2.400", "Au 2.942 -1.699 -2.400", "Au -2.942 1.699 2.400", "Au 0.000 3.398 -2.400", "Au -4.370 -0.835 2.379", "Au 2.908 3.366 -2.379", "Au -2.908 -3.367 2.379", "Au 4.369 0.835 -2.379", "Au -1.461 -4.202 -2.379", "Au 2.908 -3.367 2.379", "Au 1.461 -4.202 -2.379", "Au 4.370 -0.835 2.379", "Au -4.369 0.835 -2.379", "Au -1.461 4.202 2.379", "Au -2.908 3.366 -2.379"]}, "run_times": ["r²SCAN relaxation of the perfect crystal, in the DFT code (1 atoms): 12 s on 8 vCPUs (AMD EPYC).", "r²SCAN relaxation of a fault, with single points of it and of the perfect crystal, in the DFT code, in which at least one calculation stopped for want of memory (14 atoms): 429 s on 16 vCPUs (AMD EPYC).", "a search of a guest's sites and forms on the learned potential PET-MAD (168 atoms): 88 s on 16 vCPUs (AMD EPYC).", "r²SCAN runs of the wide cell without a guest, in the DFT code, 2 runs (168 atoms): 107 to 431 s each on 16 vCPUs (AMD EPYC, AMD EPYC 9755).", "r²SCAN relaxation and single point of a guest at one site, in the DFT code, 4 runs (168 atoms): 1,754 to 3,128 s each on 16 vCPUs (AMD EPYC, AMD EPYC 9755, Intel Xeon, Intel Xeon 6975P-C).", "PBEsol search for the perfect crystal's volume, in the DFT code (1 atoms): 5 s on 8 vCPUs (AMD EPYC).", "PBEsol single points on r²SCAN's structures, in the DFT code, 3 runs (168 atoms): 521 to 1,065 s each on 16 vCPUs (AMD EPYC, Intel Xeon, Intel Xeon 6975P-C).", "RPBE search for the perfect crystal's volume, in the DFT code (1 atoms): 5 s on 8 vCPUs (AMD EPYC).", "RPBE single points on r²SCAN's structures, in the DFT code, 3 runs (168 atoms): 692 to 840 s each on 16 vCPUs (AMD EPYC)."]}